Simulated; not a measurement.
{"formula": "CsPuGeTe3", "space_group": "P2_1/m", "property": "magnetic ground state among collinear orders", "method": {"name": "r²SCAN+rVV10", "program": "dft", "known_error": "On compounds of Ce, Yb and the actinides in our tests, it told rightly whether a magnet has a net moment or is an antiferromagnet in 29 of 41, and gave moments to 30 of 43 that have no magnetic order."}, "notes": ["The moments are spins alone, and a site's is that within a sphere whose radius is about 0.4 of its atom's shortest bond.", "A label such as Te1 counts that element's sites, in the structure's order.", "The values with spin–orbit coupling rest on a further run, with no atom moved and the spins started along c. All the others leave it out. A small change in an actinide's spin doesn't show that the coupling matters little.", "A partly filled 5f shell has several states in r²SCAN, and a calculation can end in one that is up to 0.1 eV per atom above the lowest, with another gap and another ranking of the magnetic orders.", "The moments on plutonium are the spins alone, without the orbital moment, which opposes the spin and is usually as large or larger. The real moments on plutonium, and their order, may be quite different, or they may vanish. With five 5f electrons plutonium's real moment is about 1 μB at most, and with six it is zero, so a larger spin here doesn't mean a larger real moment.", "With moments on an open 5f shell, the gap in r²SCAN+rVV10 was typically one to two thirds of HSE06's in our tests, both without spin–orbit coupling, which may narrow them.", "With spin–orbit coupling a gap in r²SCAN+rVV10 is usually too narrow, so it needn't be nearer the real one than the gap without."], "caution": "Some of these results are doubtful; see the notes after them.", "structure": {"cell": {"a": 9.622, "b": 4.328, "c": 12.327, "beta": 112.74}, "sites": [["Cs", "2e", 0.2305, 0.25, 0.2812], ["Pu", "2e", 0.6282, 0.25, 0.1621], ["Ge", "2e", 0.1196, 0.25, 0.5513], ["Te", "2e", 0.1166, 0.25, 0.7662], ["Te", "2e", 0.6236, 0.25, 0.9064], ["Te", "2e", 0.6785, 0.25, 0.4315]], "relaxed_in": "r²SCAN+rVV10", "starting_structure": "a calculated one from the Alexandria database"}, "values": {"magnetic_order": "ferromagnetic", "kind_of_order_is_decided_in_this_method": false, "net_moment_μB_per_formula_unit": 5.0, "magnetisation_T": 0.25, "site_moments_μB": {"Pu": 4.95, "Te1": -0.05, "Te2": -0.09}, "with_spin_orbit": {"sizes_of_spin_moments_μB": {"Pu": 4.78}, "net_spin_moment_μB_per_formula_unit": 4.87}, "without_it_on_the_same_k_points": {"sizes_of_spin_moments_μB": {"Pu": 4.95}, "net_spin_moment_μB_per_formula_unit": 5.0}, "list_of_orders": [{"order": "spins opposed in none of the Pu–Pu pairs at 4.33 Å, all at 8.90 Å and all at 9.62 Å", "energy_meV_per_magnetic_atom": 0.0}, {"order": "parallel spins", "energy_meV_per_magnetic_atom": 0}, {"order": "spins opposed in none of the Pu–Pu pairs at 4.33 Å, none at 8.90 Å and all at 9.62 Å", "energy_meV_per_magnetic_atom": 0.1}, {"order": "spins opposed in all of the Pu–Pu pairs at 4.33 Å, half at 8.90 Å and all at 9.62 Å", "energy_meV_per_magnetic_atom": 6.8}]}, "ground_state": {"method": "r²SCAN+rVV10", "program": "dft", "energy_above_hull_meV_per_atom": 36}, "notes_on_the_results": {"notes": ["By their coarse meshes of k-points, the list's energies can be several meV off.", "The magnetic order is undecided, since the lowest states are too close to rank with confidence. One of them has opposed spins and no net moment, and the values are for another.", "This is the lowest state found from 11 collinear starts. The list's distances and energies, per Pu, are from rougher runs with fewer k-points, on the structure relaxed from parallel spins. With the full k-points, and relaxed only where that promised a gain, the best other state (spins opposed in none of the pairs at 4.33 Å, none at 8.90 Å and all at 9.62 Å) lies within 0.1 meV per Pu of it. The list leaves out further states, from +7.9 up."]}}